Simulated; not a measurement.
{"material": "TaN on AlGaSb₂(001)", "family": "semiconductors under one contact", "design": {"semiconductor": "AlGaSb2", "face": "(001)", "contact": "TaN"}, "name": "TaN on AlGaSb₂(001)", "semiconductor": "AlGaSb2", "semiconductor_face": "(001)", "contact": "TaN", "contact_structure": "rock salt", "contact_space_group": "Fm-3m", "spin": "none, so any magnetic order is left out", "terminating_element": null, "segregated_element": null, "method": "Periodic cells of alternating semiconductor and contact, each with two interfaces and its own orientation of the contact, which takes the strain. The learned potential PET-MAD chose each cell's endings and arrangement. Our DFT code then relaxed all but the semiconductor's middle in r²SCAN (PAW, 480 eV). A barrier joins r²SCAN's Fermi level to the bulk's HSE06 band edges through the electrostatic potential in that middle, with spin–orbit coupling in the valence edge. It and the interface energy are means of the cell's two interfaces. The interface energy is against the bulk semiconductor and a bulk supercell of the strained contact that is free to distort, at the chemical potentials given, which are in the middle of any range that is left free, and against the pure element for any added atoms. That supercell has the area in which the cell was searched, and is at least 8 Å thick. The interface energy with no reservoir has each cell at the potentials that favour it least, of those that the two crystals allow with the difference between the two mixed elements held as given. A relaxation has settled once its forces are under 0.12 eV/Å and the next step promises under 0.03 eV, or once they are under 0.35 eV/Å and two steps have gained under 0.03 eV.", "check_against_measurements": {"summary": "The calculated electron barriers were compared with 84 published values, for cleanly laid metals and a few silicides on 16 semiconductors, and their difference between two semiconductors under one contact was 0.42 eV off (root mean square), or 0.38 eV without two partly finished cases. Diamond, SiC, GaN and ZnO were then set aside, as their barriers had been 0.6 to 1.2 eV off in separate checks of changing the contact, and on the other eleven it was 0.30 eV off, against 0.58 eV for predicting none, with barriers that were 0.16 eV too low on average, and nearly 0.4 eV on ZnS, ZnTe and CdTe. The difference between two contacts on one III–V crystal was worse than predicting none, and so was that between two nitrides or other such compounds on Si or Ge. On Ge, counting a later comparison, six of the seven contacts that were calculated under 0.35 eV measure 0.49 to 0.60. The ordered alloys, InAs, GaSb, AlSb, AlP, BP, BAs, BeTe, CdSe, the polar faces of CdS, compound contacts on any of these but Si and Ge, hole barriers, interface energies and the effect of changing the face are unchecked.", "properties": {"electron barrier": {"bar": "missed, with an error in a change of 0.42 eV, against a bar of 0.40 and 1.50 for predicting no change, once two partly finished cases are counted", "least_change_taken_as_resolved": "0.45 eV"}}, "failed": {"a barrier's change between two contacts on one III–V crystal": "an error in a change of 0.22 eV, against a bar of 0.40 and 0.17 for predicting no change", "a barrier's change between two nitrides or other such compounds on Si or Ge": "an error in a change of 0.36 eV, against a bar of 0.40 and 0.26 for predicting no change"}}, "notes": ["with one cell, the barrier is that of the arrangement found, and another search could give a different one", "every interface is clean and at 0 K; the search lets the outer 3 to 4 Å of each crystal mix, which for a reactive metal can take up most or all of the contact, as that may be only 11 Å thick", "the search is short and can miss the lowest arrangement, and the barriers have no image lowering or band bending", "the k-mesh is shifted to leave out the zone's centre, so states at a band's very edge aren't sampled; a negative barrier means that the Fermi level lies in the band, and its size is rough", "VASP supplied the band edges' small steps from the k-mesh to the true extrema, and the spin–orbit shift", "the two mixed elements' chemical potentials differ as the energies of formation of AlSb and GaSb do, or as nearly as the contact allows", "AlGaSb₂ is an ordered crystal, which stands for the alloy with equal parts", "a parent compound's calculated gap is 0.2 to 0.4 eV too narrow, so this crystal's is probably narrower than the real alloy's"], "caution": "Some of these results are doubtful; see the notes after them.", "electron_barrier_eV": 0.34, "hole_barrier_eV": 0.51, "hse06_band_gap_eV": 0.85, "interface_energy_J_per_m2": 0.86, "interface_energy_with_no_reservoir_J_per_m2": 1.31, "values_are": "means over the cells", "cells_without_a_result": 0, "barrier_standard_error_eV": 0.14, "barrier_standard_error_is": "from the 0.14 eV by which such a contact's cells usually scatter", "chemical_potentials_against_the_elements_eV": {"Al": -0.3, "Ga": -0.23, "Sb": -0.23, "Ta": -0.96, "N": -0.96}, "cells": [{"contact_face": "(100)", "contact_strains_percent": [-0.9, -0.9], "area_angstrom2": 38.0, "formula": "Al11Ga8N24Sb18Ta22", "electron_barrier_eV": 0.34, "hole_barrier_eV": 0.51, "interface_energy_J_per_m2": 0.86, "rough_electron_barriers_at_the_semiconductors_upper_and_lower_faces_from_the_field_in_its_middle_eV": [0.21, 0.47], "k_mesh": [4, 4, 1], "largest_force_eV_per_angstrom": 0.197, "relaxation_settled": false, "thickest_mixed_layer_angstrom": 0.0, "contact_atoms": 46, "contact_atoms_over_3.6_angstrom_from_the_semiconductors": 33, "structure_from_the_learned_potential": {"lattice_angstrom": [[4.358, 4.358, 0.0], [-4.358, 4.358, 0.0], [-2.191, 0.095, 41.699]], "species": ["N", "N", "N", "N", "Ta", "Ta", "Ta", "Ta", "Ta", "Ta", "Ta", "N", "N", "N", "N", "Al", "Sb", "Sb", "Al", "Al", "Sb", "Sb", "Ga", "Ga", "Sb", "Sb", "Al", "Al", "Sb", "Sb", "Ga", "Ga", "Sb", "Sb", "Al", "Al", "Sb", "Sb", "Ga", "Ga", "Sb", "Sb", "Al", "Al", "Sb", "Sb", "Ga", "Ga", "Sb", "Sb", "Al", "Al", "N", "N", "N", "N", "Ta", "Ta", "Ta", "Ta", "Ta", "Ta", "Ta", "N", "N", "N", "N", "N", "N", "N", "N", "Ta", "Ta", "Ta", "Ta", "N", "N", "N", "N", "Ta", "Ta", "Ta", "Ta"], "cartesian_positions_angstrom": [[0.087, 6.406, -17.556], [2.1, 4.228, -17.538], [-2.275, 4.224, -17.513], [0.065, 2.038, -17.508], [-0.067, 4.207, -17.316], [-2.071, 2.044, -17.279], [2.214, 2.058, -17.289], [-0.082, 8.582, -17.229], [-0.006, 6.369, -15.387], [-2.048, 4.263, -15.251], [2.039, 4.192, -15.264], [-0.001, 4.234, -15.178], [-2.13, 6.409, -15.152], [2.096, 6.418, -15.219], [-0.003, 8.56, -15.11], [0.006, 0.05, -13.26], [-1.903, 4.374, -12.317], [1.913, 4.376, -12.325], [2.19, 2.202, -10.778], [-2.186, 2.197, -10.777], [0.002, 2.155, -9.235], [0.001, 6.56, -9.218], [-0.0, 0.003, -7.674], [-0.001, 4.35, -7.708], [2.179, 4.358, -6.152], [-2.179, 4.358, -6.152], [2.179, 2.179, -4.608], [2.179, 6.537, -4.608], [0.0, 6.537, -3.064], [0.0, 2.179, -3.064], [0.0, 0.0, -1.532], [0.0, 4.358, -1.532], [2.179, 4.358, 0.0], [-2.179, 4.358, 0.0], [2.179, 2.179, 1.544], [2.179, 6.537, 1.544], [0.0, 6.537, 3.088], [0.0, 2.179, 3.088], [0.0, 0.0, 4.62], [0.0, 4.358, 4.62], [2.179, 4.358, 6.152], [-2.179, 4.358, 6.152], [2.13, 2.18, 7.68], [2.219, 6.537, 7.682], [-0.007, 6.53, 9.152], [-0.005, 2.174, 9.295], [-0.006, 4.438, 10.759], [-0.004, 8.623, 10.759], [2.175, 4.351, 12.283], [-2.184, 4.361, 12.286], [-1.279, 2.174, 13.576], [1.245, 2.178, 13.579], [-2.193, 6.512, 15.241], [2.178, 6.512, 15.25], [-0.001, 4.374, 15.28], [-0.0, 8.618, 15.286], [-2.185, 4.338, 15.412], [2.186, 4.33, 15.411], [-0.011, 6.495, 15.534], [-2.192, 6.422, 17.405], [-2.175, 2.061, 17.404], [4.348, 4.41, 17.409], [-0.006, 4.357, 17.418], [-0.007, 2.206, 17.644], [-2.186, 4.23, 17.672], [2.167, 4.229, 17.678], [-0.008, 6.584, 17.706], [2.167, 6.406, 19.638], [4.361, 4.414, 19.659], [-0.002, 4.407, 19.656], [2.158, 2.044, 19.645], [-0.012, 2.216, 19.909], [-2.182, 4.233, 19.934], [2.176, 4.239, 19.945], [-0.01, 6.577, 19.912], [2.07, 4.33, 22.207], [0.082, 6.492, 22.165], [0.073, 2.131, 22.178], [-2.288, 4.322, 22.166], [4.256, 4.314, 21.907], [2.244, 6.492, 21.919], [2.246, 2.148, 21.921], [-0.088, 4.314, 21.9]]}, "structure_relaxed_in_r2scan": {"lattice_angstrom": [[4.358, 4.358, 0.0], [-4.358, 4.358, 0.0], [-2.321, 0.617, 41.736]], "species": ["N", "N", "N", "N", "Ta", "Ta", "Ta", "Ta", "Ta", "Ta", "Ta", "N", "N", "N", "N", "Al", "Sb", "Sb", "Al", "Al", "Sb", "Sb", "Ga", "Ga", "Sb", "Sb", "Al", "Al", "Sb", "Sb", "Ga", "Ga", "Sb", "Sb", "Al", "Al", "Sb", "Sb", "Ga", "Ga", "Sb", "Sb", "Al", "Al", "Sb", "Sb", "Ga", "Ga", "Sb", "Sb", "Al", "Al", "N", "N", "N", "N", "Ta", "Ta", "Ta", "Ta", "Ta", "Ta", "Ta", "N", "N", "N", "N", "N", "N", "N", "N", "Ta", "Ta", "Ta", "Ta", "N", "N", "N", "N", "Ta", "Ta", "Ta", "Ta"], "cartesian_positions_angstrom": [[-0.007, 6.13, -17.594], [2.195, 3.983, -17.562], [-2.162, 3.989, -17.539], [0.01, 1.853, -17.522], [0.027, 3.932, -17.246], [-2.216, 1.813, -17.215], [2.219, 1.818, -17.193], [0.013, 8.351, -17.195], [0.018, 6.36, -15.403], [-2.049, 4.101, -15.229], [2.065, 4.092, -15.241], [0.004, 4.183, -15.168], [-2.113, 6.29, -15.083], [2.144, 6.291, -15.105], [0.013, 8.453, -14.982], [0.008, 0.243, -13.21], [-1.946, 4.36, -12.265], [1.959, 4.368, -12.272], [2.208, 2.196, -10.752], [-2.212, 2.194, -10.746], [-0.001, 2.162, -9.229], [-0.003, 6.545, -9.178], [0.0, 0.008, -7.672], [-0.0, 4.341, -7.69], [2.179, 4.358, -6.152], [-2.179, 4.358, -6.152], [2.179, 2.179, -4.608], [2.179, 6.537, -4.608], [0.0, 6.537, -3.064], [0.0, 2.179, -3.064], [0.0, 0.0, -1.532], [0.0, 4.358, -1.532], [2.179, 4.358, 0.0], [-2.179, 4.358, 0.0], [2.179, 2.179, 1.544], [2.179, 6.537, 1.544], [0.0, 6.537, 3.088], [0.0, 2.179, 3.088], [0.0, 0.0, 4.62], [0.0, 4.358, 4.62], [2.179, 4.358, 6.152], [-2.179, 4.358, 6.152], [2.138, 2.178, 7.68], [2.214, 6.537, 7.676], [-0.001, 6.519, 9.135], [-0.006, 2.168, 9.281], [-0.002, 4.423, 10.73], [0.001, 8.617, 10.719], [2.188, 4.391, 12.234], [-2.192, 4.413, 12.234], [-1.281, 2.222, 13.486], [1.243, 2.223, 13.503], [-2.205, 6.551, 15.182], [2.102, 6.549, 15.111], [-0.043, 4.423, 15.102], [-0.052, 8.715, 15.226], [-2.217, 4.35, 15.373], [2.14, 4.365, 15.363], [-0.02, 6.484, 15.48], [-2.305, 6.779, 17.32], [-2.312, 2.395, 17.322], [4.234, 4.61, 17.274], [-0.112, 4.592, 17.319], [-0.09, 2.35, 17.588], [-2.309, 4.58, 17.621], [2.08, 4.569, 17.669], [-0.144, 6.822, 17.68], [2.077, 6.659, 19.557], [4.262, 4.582, 19.657], [-0.104, 4.567, 19.624], [2.068, 2.309, 19.674], [-0.129, 2.372, 19.89], [-2.276, 4.445, 19.904], [2.083, 4.504, 19.936], [-0.089, 6.768, 19.888], [2.034, 4.684, 22.257], [-0.129, 6.763, 22.161], [-0.145, 2.414, 22.184], [-2.313, 4.666, 22.14], [4.202, 4.601, 21.945], [2.05, 6.824, 21.897], [2.04, 2.532, 21.944], [-0.125, 4.587, 21.914]]}}], "notes_on_the_results": {"notes": ["the relaxation of cell 1 stopped before it had settled, so those values aren't a fully relaxed interface's", "at this strain the contact's ideal crystal is unstable, and distorts in the cell as it does in the bulk; the interface energy is rough, since a thin film needn't distort just as that bulk does, and each 0.03 eV an atom between them is worth about 0.3 J/m², or 34% of the interface energy", "the search could add or remove atoms at the chemical potentials given, as if from a reservoir, and the interface energy includes what that gained; had the two crystals been their only source, with pure elements left over or the alloy's proportions shifted, the same cells would give 1.31 J/m², or less if those elements reacted in turn", "along (001) this ordered alloy is a stack of pure planes, and the search tried only three of each face's four endings, so which parent compound's layer meets the contact, and a surplus of up to a plane, may come from that limit or from only a slight preference"]}, "run_times": ["structure search with the learned potential PET-MAD (83 atoms): 307 s on 16 vCPUs (Intel Xeon).", "r²SCAN relaxation in our DFT code (83 atoms): 216 s on 16 vCPUs (AMD EPYC).", "r²SCAN single point in our DFT code (83 atoms): 226 s on 16 vCPUs (AMD EPYC).", "relaxation of the strained bulk contact with the learned potential PET-MAD (2 atoms): 20 s on 4 vCPUs (AMD EPYC).", "relaxations of a shaken bulk supercell with the learned potential PET-MAD (32 atoms): 33 s on 16 vCPUs (AMD EPYC).", "r²SCAN relaxation of a bulk supercell of the contact in our DFT code (32 atoms): 24 s on 16 vCPUs (AMD EPYC).", "r²SCAN single point of a bulk supercell of the contact in our DFT code, 2 runs (32 atoms): 16 to 73 s each on 16 vCPUs (AMD EPYC, Intel Xeon).", "r²SCAN single points of the bulk references in our DFT code (2 atoms): 4 s on 16 vCPUs (AMD EPYC)."]}